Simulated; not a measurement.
{"formula": "C30H22N2O2S4", "space_group": "P-1", "property": "refractive index and optical absorption", "method": {"name": "r²SCAN+rVV10 by independent particles, moved to HSE06's gap, without excitons, local fields, phonons or spin–orbit coupling", "program": "dft", "known_error": "In our tests on three crystals of molecules or rare-gas atoms the refractive index was 6 to 9% too high, partly because their relaxed cells are denser than the measured ones."}, "notes": ["Local fields, which are strong in a molecule or a molecular ion, would lower the index most along its bonds, and can halve the birefringence, though they hardly changed a carbonate's.", "The onsets rest on HSE06's gap, which is too narrow in such crystals, and leave out excitons, which lower a real edge and so take back much of that error, or reverse it. In our two tests, that gap lay 0.3 and 0.4 eV above the measured edge of absorption.", "Coordinates of k are in the reciprocal axes of the conventional cell."], "caution": "The crystal's structure or ground state is in some doubt; see the notes after the results.", "values": {"refractive_index_at_long_wavelengths": 2.16, "electronic_permittivity": 4.65, "refractive_index_at_589_nm": 2.73, "refractive_index_at_589_nm_by_polarisation": {"at 30° from b": 1.54, "at 20° from a": 2.66, "at 31° from c": 3.59}, "birefringence_at_long_wavelengths": 0.708, "birefringence_at_589_nm": 2.056, "abbe_number": null, "onset_of_direct_absorption_at_1_per_μm_eV": 1.21, "onset_above_band_gap_eV": 0.02, "onset_of_direct_absorption_at_10_per_μm_eV": 2.21, "direct_absorption_at_589_nm_per_μm": 0.48, "efficiency_of_an_ideal_solar_cell_0.5_μm_thick_by_direct_absorption_percent": 17.9}, "structure": {"cell": {"a": 7.54, "b": 8.086, "c": 10.093, "alpha": 87.49, "beta": 82.96, "gamma": 90.69}, "sites": [["C", "2i", 0.002, 0.467, 0.4382], ["C", "2i", 0.0205, 0.9279, 0.3725], ["C", "2i", 0.0417, 0.8558, 0.245], ["C", "2i", 0.0423, 0.6314, 0.7883], ["C", "2i", 0.095, 0.1284, 0.8385], ["C", "2i", 0.1394, 0.9864, 0.5861], ["C", "2i", 0.1611, 0.9151, 0.4545], ["C", "2i", 0.1541, 0.38, 0.3728], ["C", "2i", 0.2002, 0.7719, 0.202], ["C", "2i", 0.2475, 0.2295, 0.166], ["C", "2i", 0.2455, 0.0408, 0.7986], ["C", "2i", 0.2677, 0.9703, 0.6735], ["C", "2i", 0.3167, 0.8362, 0.4056], ["C", "2i", 0.3359, 0.764, 0.2814], ["C", "2i", 0.371, 0.3414, 0.0703], ["H", "2i", 0.0747, 0.1856, 0.9341], ["H", "2i", 0.212, 0.7169, 0.1052], ["H", "2i", 0.1678, 0.1473, 0.1133], ["H", "2i", 0.295, 0.4168, 0.0055], ["H", "2i", 0.3215, 0.1543, 0.232], ["H", "2i", 0.3488, 0.0248, 0.8639], ["H", "2i", 0.3875, 0.9007, 0.6464], ["H", "2i", 0.4276, 0.8301, 0.4639], ["H", "2i", 0.4593, 0.7018, 0.2492], ["H", "2i", 0.4491, 0.4226, 0.1254], ["H", "2i", 0.4644, 0.2666, 0.0079], ["O", "2i", 0.0905, 0.6611, 0.895], ["N", "2i", 0.1205, 0.3246, 0.2521], ["S", "2i", 0.1724, 0.5241, 0.6605], ["S", "2i", 0.3448, 0.3527, 0.4346]], "relaxed_in": "r²SCAN+rVV10", "starting_structure": "a measured one from the Crystallography Open Database"}, "ground_state": {"method": "r²SCAN+rVV10", "program": "dft", "energy_above_hull_meV_per_atom": 168, "magnetic_order": "none"}, "notes_on_the_results": {"notes": ["Every transition is moved up by 0.42 eV, which makes the least direct gap 1.21 eV, as in HSE06. That is also its band gap, to within 0.02 eV.", "The transition across r²SCAN+rVV10's least direct gap, at the zone-boundary point k = (0.5, 0, 0), is weak: its Kane energy 2|p|²/m is 0.11 eV, as a mean over polarisations. The first transition at that point whose mean Kane energy is 1 eV or more lies 1.28 eV higher.", "Some polarisation reaches 1 per μm at 1.21 eV, and each has done so by 2.22 eV. But they don't all reach it at once until 2.77 eV.", "Up to 8 eV, the mean ε₂, smoothed by 0.1 eV, has 5 peaks, of which the lowest in energy and the most prominent are 1.4 at 1.3 eV, 5.6 at 2.4 eV, 2.3 at 4.0 eV and 5.3 at 5.3 eV.", "Light of 589 nm lies above the direct gap, so the index there is the real part of a complex one, which we haven't tested and which can change fast with the wavelength. The mean index doesn't rise from 656 nm to 486, where it is 2.39 and 1.84, so it has no Abbe number.", "Sunlight (AM1.5G) offers 40.6 mA/cm² above the band gap of 1.19 eV, of which a film 500 nm thick on a mirror, with no reflection at its front, absorbs 22.2. With only the radiative loss of a perfect absorber with that gap, a film's efficiency would be 17.9%.", "The remaining notes are on the crystal's structure and ground state.", "Its volume ends 6% smaller than in the measured structure from which it began. The calculation leaves out thermal and zero-point expansion.", "In our tests on crystals of molecules, so narrow a gap in r²SCAN+rVV10 was typically 25 to 40% narrower than HSE06's, which may itself be too narrow."]}, "run_times": {"this_property": ["HSE06 single point with band energies (60 atoms, 18 k-points, bands at 6 k-points): 49 s on 32 vCPUs (Intel Xeon).", "r²SCAN+rVV10 single point with independent-particle optics (60 atoms, 60 k-points, 241 bands, k·p interpolation between the k-points): 34 s on 16 vCPUs (AMD EPYC).", "r²SCAN+rVV10 single point with independent-particle optics (60 atoms, 60 k-points, 1 k-point for the optics, 72 empty bands): 57 s on 16 vCPUs (Intel Xeon).", "Together these used 50 vCPU-minutes."]}}